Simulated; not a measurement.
{"formula": "LaScTeO6", "space_group": "P-31c", "property": "Seebeck coefficient against doping and temperature", "of": {"carriers": "electrons"}, "method": {"name": "Boltzmann equation at a constant relaxation time, on r²SCAN's bands with spin–orbit coupling", "program": "The DFT code and BoltzTraP2 26.3.1", "known_error": "In our only tests with gaps over 1 eV in r²SCAN, on three oxides and TiCoSb, whose gaps reach 2.2 eV, it fell short of all 14 measured coefficients, typically by a third. Our checks add no k-points between the lines that a note describes, so a value can occasionally be off by several times what they show, above all where many bands cross near an edge, as in a supercell."}, "notes": ["Each mass is that of one parabolic band with as many electrons and the same conductivity or Seebeck coefficient.", "The values without an axis are for grains of all orientations side by side.", "While one sign of carrier conducts, the coefficient depends on how the relaxation time changes with energy, and not on its length. The second set of values has scattering in proportion to the density of states, which in doped crystals missed measurements by more, nearly always falling short, and sometimes had the wrong sign.", "Doping only moves the Fermi level in the static crystal's bands, which is crude at 10²¹ per cm³. Phonon drag and polarons are left out, and whether the crystal can be so doped or so heated isn't calculated.", "The remaining notes are on the crystal's structure and ground state.", "The gap in r²SCAN is typically 20 to 30% too narrow, by our tests."], "caution": "Some of these results are doubtful; see the notes after them.", "structure": {"cell": {"a": 5.348, "c": 10.247}, "sites": [["La", "2b", 0, 0, 0], ["Sc", "2c", "1/3", "2/3", 0.25], ["Te", "2d", "2/3", "1/3", 0.25], ["O", "12i", 0.0249, 0.3809, 0.6437]], "relaxed_in": "r²SCAN", "starting_structure": "a calculated one from the Alexandria database"}, "values": {"net_doping_per_cm3": [1e+18, 1e+19, 1e+20, 1e+21], "seebeck_coefficient_microvolt_per_K": {"300 K": [-515, -322, -166, -106], "600 K": [-701, -504, -315, -162], "900 K": [-774, -576, -380, -196]}, "seebeck_coefficient_with_scattering_by_density_of_states_microvolt_per_K": {"300 K": [-439, -243, -66, 51], "600 K": [-573, -375, -182, -20], "900 K": [-656, -457, -261, -81]}, "seebeck_coefficient_by_axis_microvolt_per_K": {"a": {"300 K": [-515, -321, -161, -88], "600 K": [-686, -488, -299, -145], "900 K": [-761, -562, -366, -183]}, "c": {"300 K": [-518, -327, -198, -170], "600 K": [-761, -564, -375, -209], "900 K": [-815, -616, -419, -226]}}, "conductivity_over_relaxation_time_1e18_per_ohm_m_s": {"300 K": [0.026, 0.25, 2.1, 11], "600 K": [0.012, 0.12, 1.1, 8.2], "900 K": [0.0076, 0.076, 0.74, 6.3]}, "conductivity_over_relaxation_time_by_axis_1e18_per_ohm_m_s": {"a": {"300 K": [0.033, 0.33, 2.7, 13], "600 K": [0.014, 0.14, 1.3, 9.1], "900 K": [0.0085, 0.085, 0.82, 6.7]}, "c": {"300 K": [0.011, 0.11, 0.89, 7.2], "600 K": [0.0073, 0.073, 0.71, 6.5], "900 K": [0.0059, 0.058, 0.58, 5.5]}}, "fermi_level_above_the_conduction_band_bottom_eV": {"300 K": [-0.09, -0.03, 0.05, 0.14], "600 K": [-0.28, -0.16, -0.04, 0.1], "900 K": [-0.5, -0.33, -0.15, 0.05]}, "conductivity_mass_in_electron_masses": {"300 K": [1.1, 1.1, 1.3, 2.5], "600 K": [2.3, 2.4, 2.5, 3.4], "900 K": [3.7, 3.7, 3.8, 4.5]}, "seebeck_mass_in_electron_masses": {"300 K": [1.2, 1.2, 1.5, 3.9], "600 K": [2.5, 2.5, 2.7, 3.4], "900 K": [2.9, 2.9, 3.0, 3.1]}, "highest_power_factor_over_relaxation_time_1e10_W_per_m_K2_s": {"300 K": 12, "600 K": 21, "900 K": 24}, "doping_at_that_power_factor_per_cm3": {"300 K": 1e+21, "600 K": 1e+21, "900 K": 1e+21}, "seebeck_coefficient_at_that_power_factor_microvolt_per_K": {"300 K": -106, "600 K": -162, "900 K": -196}, "gap_of_these_bands_eV": 4.16}, "ground_state": {"method": "r²SCAN", "program": "dft", "energy_above_hull_meV_per_atom": 7, "magnetic_order": "none"}, "notes_on_the_results": {"notes": ["The bands have a gap of 4.16 eV, against a gap of 4.15 eV without spin–orbit coupling. r²SCAN puts empty f bands too low and filled ones too high, so these results would be unreliable if the narrow f bands of La lay near a band edge, which this calculation doesn't tell.", "Within 0.3 eV of their bottom, the conduction bands have minima at Γ (one valley), at M (3 valleys, 0.13 eV higher) and at a point near k = (0.67, −0.33, 0.25) (2 valleys, 0.27 eV higher). Here k is in the reciprocal axes of the conventional cell. Valleys with a barrier of under 15 meV between them count as one. Where two bands cross, the interpolation can make the crossing look like a valley.", "The sums count the calculated bands' states within 1.2 eV of the band edges, with BoltzTraP2's limit on the Fermi function's argument (fd._FD_XMAX) set to 60. For the second set, our script finds the mean squared velocity at each energy in bins of 0.005 meV, on up to eight randomly shifted k-meshes.", "BoltzTraP2 interpolated the bands from 159 k-points that symmetry leaves distinct, and misses further points near the edges by about 2 meV. The crystal's lattice planes lie up to 10.2 Å apart, so each k-point near a band edge was put on a line of 16 across the zone, at right angles to those planes. As a check, the sums were repeated with lines of half as many, and with a Fourier series that is smoother from one line to the next, each time with other random shifts. That changes the given tables of Seebeck coefficients and conductivities by 3% or less, with a coefficient's size taken as at least 86 μV/K and at most 500.", "The highest power factor is sought among the dopings of 10¹⁷ to 10²¹ per cm³ that give the coefficient the carriers' own sign, and leave the Fermi level within 0.5 eV of the gap. At 300, 600 and 900 K it is still rising at one of those limits."]}, "run_times": {"this_property": ["r²SCAN+SOC single point with band energies, 2 runs (18 atoms, 48 k-points): 20 s (bands at 28 k-points) and 28 s (bands at 49 k-points) on 16 vCPUs.", "r²SCAN+SOC single point with band energies (18 atoms, 48 k-points, bands at 120 k-points): 1.9 min on 16 vCPUs (Intel Xeon).", "BoltzTraP2, band interpolation and Boltzmann transport, 3 runs (18 atoms, 16 bands): from 13 s to 16 s (both of those: 159 irreducible k-points) on 4 vCPUs (AMD EPYC), summing to 42 s.", "BoltzTraP2, band interpolation and search for valleys (18 atoms, 16 bands, 45 irreducible k-points): 2 s on 4 vCPUs (AMD EPYC).", "Together these used 45 vCPU-minutes."]}}